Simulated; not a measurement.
{"formula": "Ni3In", "space_group": "Pm-3m", "property": "surface energy and work function", "of": {"face": "(1 1 0)", "terminations": ["NiIn, with 2 Ni at 1.31 Å beneath it as cut", "2 Ni, with NiIn at 1.31 Å beneath it as cut"]}, "method": {"name": "r²SCAN on a slab", "program": "dft", "known_error": "In our r²SCAN tests on four faces of Fe and Ni, work functions were 0.25 to 1.0 eV too low, and Fe's mean surface energy matched measurement; other magnets' are untested."}, "notes": ["The slab was started in the crystal's magnetic order, and no other was tried at the face.", "The surface stress is rough: in our test on one face of a metal, it went from 0.8 to 1.9 N/m with the mesh and the thickness.", "The moments are sizes, for each element's outermost atoms, however deep those lie. Each is within a sphere whose radius is about 0.4 of its atom's shortest bond, so a change in that bond at the face changes the value by that alone.", "The cut breaks 31.0 Ni–In (2.62 Å) and 31.0 Ni–Ni (2.62 Å) bonds per nm², for the two new faces together.", "The slab's two sides differ, so its energy and stress are their means, and any pair of numbers is in the order of the terminations.", "The slab is bare and stoichiometric. A learned potential (PET-OMat) chose its cut and starting positions, from which r²SCAN relaxed it, with its middle held. A reconstruction may have been missed, and no other thickness was tried.", "The remaining notes are on the crystal's structure and ground state.", "A real form can lie above another if it is made at high pressure or temperature. DFT can also misrank two forms, as r²SCAN puts rutile above anatase, and hcp Co above bcc.", "r²SCAN can give a metal moments that are too large, or that the real one lacks, and can choose the wrong order."], "caution": "The crystal's structure or ground state is in some doubt; see the notes after the results.", "values": {"mean_surface_energy_J_per_m2": 1.83, "work_function_eV": [4.22, 4.26], "mean_tensile_surface_stress_averaged_over_directions_N_per_m": 1.3, "outer_atoms_move_out_from_slab_middle_A": [{"Ni": -0.11, "In": 0.11}, {"Ni": -0.22}], "moment_within_spheres_of_topmost_atoms_μB": [{"Ni": 0.55}, {"Ni": 0.59}], "their_moment_within_spheres_in_the_crystal_μB": [{"Ni": 0.36}, {"Ni": 0.36}]}, "structure": {"cell": {"a": 3.699}, "sites": [["Ni", "3c", 0, 0.5, 0.5], ["In", "1a", 0, 0, 0]], "relaxed_in": "r²SCAN", "starting_structure": "a calculated one from the Materials Project", "slab": {"atoms": 16, "thickness_A": 10.5, "surface_cell": {"a": 3.7, "b": 5.23, "gamma": 90.0}}}, "ground_state": {"method": "r²SCAN", "program": "dft", "energy_above_hull_meV_per_atom": 71, "magnetic_order": "ferromagnetic"}, "notes_on_the_results": {"notes": ["Another cut of this face gives 1.66 J/m².", "The remaining notes are on the crystal's structure and ground state.", "Another structure of this formula, one from the Materials Project in space group P6_3/mmc, lies 20 meV per atom below the crystal."]}, "run_times": {"this_property": ["The learned potential PET-OMat, first guess at the structure, which DFT may not use (4 atoms): 8 s on 4 vCPUs (AMD EPYC).", "The learned potential PET-OMat, screening and relaxations of candidate slabs, 3 runs (at most 96 atoms): from 22 s (1 face) to 77 s (8 faces) on 16 vCPUs, summing to 2.2 min.", "r²SCAN relaxation in a fixed cell, 4 runs (spin-polarised, cell with vacuum): from 21 s (20 atoms, 49 k-points, 5 steps) to 55 s (32 atoms, 35 k-points, 4 steps) on 16 vCPUs, summing to 2.2 min.", "r²SCAN single point, 5 runs (spin-polarised): from 20 s (12 atoms, 225 k-points, cell with vacuum) to 1.7 min (32 atoms, 88 k-points, cell with vacuum) on 16 vCPUs, summing to 3.8 min.", "r²SCAN single point, 3 runs (4 atoms, spin-polarised): from 21 s (4,050 k-points) to 72 s (4,125 k-points) on 4 vCPUs (AMD EPYC), summing to 2.4 min.", "Together these used 2.4 vCPU-hours.", "These runs were for 4 cuts of its faces together."]}}